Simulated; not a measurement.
{"formula": "ZnCr5S8", "space_group": "I-4m2", "property": "magnetocrystalline anisotropy and orbital moments", "method": {"name": "r²SCAN with spin–orbit coupling, in the projected form, by second variation, without the spins' canting", "program": "dft", "known_error": "Our tests hardly cover such a crystal, and so don't give its error. r²SCAN has no unique form for spins that can tilt. On 60 random magnets with small cells, in the DFT code but with older PAW data and coarser k-meshes, the spin–orbit part in its multicollinear form, which we trust less, differed from the projected form's by a median of 21%, and had the other sign for 6."}, "notes": ["The anisotropy field is 2K/M, the magnetic hardness is √(K/μ₀M²), and the bound on the energy product is for a coercivity as large as that field.", "An element's sites are numbered as they come in the structure.", "The remaining notes are on the crystal's structure and ground state.", "r²SCAN can choose the wrong magnetic order, or give one to a crystal that really has none."], "caution": "Some of these results are doubtful; see the notes after them.", "values": {"anisotropy_constant_MJ_per_m3": 0.16, "anisotropy_energy_meV_per_magnetic_atom": 0.05, "easy_axis": "c", "direction_is_clear_of_the_known_error": null, "anisotropy_field_T": 0.54, "magnetic_hardness_parameter": 0.61, "bound_on_the_energy_product_kJ_per_m3": 109, "spin_magnetisation_T": 0.74, "orbital_moments_μB": {"spins along c": {"Cr1": -0.029, "Cr2": -0.016}, "spins along a": {"Cr1": -0.008, "Cr2": -0.017}}}, "structure": {"cell": {"a": 7.228, "c": 9.652}, "sites": [["Zn", "2a", 0, 0, 0], ["Cr", "2c", 0, 0.5, 0.25], ["Cr", "8i", 0.2506, 0, 0.3755], ["S", "8i", 0.2195, 0, 0.6263], ["S", "8i", 0.2746, 0, 0.1282]], "relaxed_in": "r²SCAN", "starting_structure": "a calculated one from the Alexandria database"}, "ground_state": {"method": "r²SCAN", "program": "dft", "energy_above_hull_meV_per_atom": 19, "magnetic_order": "ferromagnetic"}, "notes_on_the_results": {"notes": ["These values may be far off, even in sign, since it is an insulator whose Cr has 4 of one spin's d orbitals, and none of the other's, over 80% full.", "Spin–orbit coupling is added to the collinear state by second variation. In r²SCAN the spin moments within atomic spheres are Cr1 3.22, Cr2 2.83, S1 −0.09, S2 −0.06 μB. Without spin–orbit coupling, and on a rough k-mesh, the gap is about 0.1 eV.", "The easy axis comes out as c. Spins at right angles to it, along a, cost 0.050 meV per magnetic atom more, so K = 0.160 MJ/m³. In our tests on insulators semilocal functionals have missed by as much as this K, so which direction is easiest is in some doubt.", "In meV per magnetic atom, the energy along a less that along c is made of +0.050 from spin–orbit coupling in second variation and +0.000 from the dipolar fields between the atoms (without a sample's shape). Half the change in each element's spin–orbit energy is Zn +0.000, Cr +0.055, S −0.005. That splits what two elements cause together equally between them, and would add up to the first part if second order were exact.", "Orbital moments are means over a site's atoms, projected on orthogonalised (Löwdin) atomic orbitals, in second variation, and positive where parallel to the atom's spin.", "The dipolar part is summed over the spin density of the run without spin–orbit coupling. It leaves out each atom's field on itself, taking an atom to be all the points that lie nearest to it. With touching spheres as the atoms, it would be +0.001 meV per magnetic atom, in place of +0.000.", "In its projected form, r²SCAN sees the spin density only along the direction that is being tested, so a tilt of the spins away from that direction has no exchange field. Symmetry lets the spins cant when they lie along some of these directions. The projected form leaves out the energy of that canting, which can exceed the whole anisotropy, and reverse its sign. Second variation in the multicollinear form, which includes canting but can also give an ion a false anisotropy, above all one of spin ½, would make the whole energy along a less that along c +0.042 meV per magnetic atom, in place of +0.050.", "The finest k-mesh has 256 points, with a smearing of 0.05 eV. The directions are compared by their free energies at that smearing. The PAW data and the cutoff, of 528 eV, are the defaults of the DFT code.", "The anisotropy is for 0 K, and includes the dipolar energy. We haven't tested the orbital moments against measurements. The anisotropy belongs to the distorted crystal, and can be quite different in space group F-43m, with which the relaxation began.", "The remaining notes are on the crystal's structure and ground state.", "The crystal's relaxation began in space group F-43m with 14 atoms in the primitive cell, and didn't keep that symmetry.", "The gap depends on the magnetic order: on the k-points of the final runs in r²SCAN, an order with opposed spins at +6.9 meV per Cr has a gap about 0.5 eV wider than the given order's.", "Calculated moments can open a gap as narrow as this crystal's in one that is really a metal, as r²SCAN's do in TaSe₂, though a real gap may also be wider."]}, "run_times": {"this_property": ["r²SCAN single point (28 atoms, 32 k-points, spin-polarised): 14 s on 8 vCPUs (Intel Xeon).", "NumPy and SciPy, dipolar sum over the spin density: 10 s on 8 vCPUs (Intel Xeon).", "r²SCAN single point with force-theorem magnetic anisotropy, continued from the converged state, 3 runs (28 atoms, 32 k-points, spin-polarised): from 64 s to 3.4 min (256-point k-mesh for the non-self-consistent bands) on 8 vCPUs (Intel Xeon), summing to 7.3 min.", "Together these used 62 vCPU-minutes."]}}